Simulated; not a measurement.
{"formula": "AgScO2", "space_group": "R-3m", "property": "effective masses", "method": {"name": "r²SCAN without spin–orbit coupling or phonons, as the bare bands' conductivity masses, averaged over each edge's carriers at 300 K", "program": "The DFT code and BoltzTraP2 26.3.1", "known_error": "In our tests against HSE06 with spin–orbit coupling, r²SCAN's mean masses were 8% off for the electrons of 12 semiconductors and 13% off for the holes of nine, which were mostly too light."}, "notes": ["A carrier's mass is the harmonic mean over directions.", "The distance to the next band is the least at one k-point, among the states within 0.1 eV of the edge.", "Coordinates of k are in the reciprocal axes of the conventional cell.", "The remaining notes are on the crystal's structure and ground state.", "r²SCAN puts Cu's and Ag's filled d levels too high, so such a compound's gap is typically 0.8 to 1.5 eV too narrow, and can close."], "values": {"electron_mass_mₑ": 0.63, "electron_masses_by_direction_mₑ": {"in the ab plane": 1.3, "along c": 0.31}, "electron_density_of_states_mass_mₑ": 0.79, "effective_density_of_conduction_states_at_300_K_per_cm3": 1.8e+19, "conduction_bottom_at": "Γ", "distance_to_the_next_conduction_band_eV": 2.04, "hole_mass_mₑ": 0.94, "hole_masses_by_direction_mₑ": {"in the ab plane": 0.82, "along c": 1.3}, "hole_density_of_states_mass_mₑ": 4.0, "effective_density_of_valence_states_at_300_K_per_cm3": 2e+20, "valence_top_at": "zone-boundary point k = (0.5, 0, 0.5)", "distance_to_the_next_valence_band_eV": 1.01}, "structure": {"cell": {"a": 3.204, "c": 18.604}, "sites": [["Ag", "3a", 0, 0, 0], ["Sc", "3b", 0, 0, 0.5], ["O", "6c", 0, 0, 0.1116]], "relaxed_in": "r²SCAN", "starting_structure": "a calculated one from the Materials Project"}, "ground_state": {"method": "r²SCAN", "program": "dft", "energy_above_hull_meV_per_atom": 0, "magnetic_order": "none"}, "run_times": {"this_property": ["r²SCAN single point with band energies, 5 runs (4 atoms, 196 k-points): from 3 s (bands at 132 k-points) to 10 s (bands at 320 k-points) on 4 vCPUs, summing to 41 s.", "BoltzTraP2, band interpolation and Boltzmann transport (4 atoms, 2 bands, 629 irreducible k-points): 16 s on 4 vCPUs (AMD EPYC).", "Together these used 3.8 vCPU-minutes."]}}